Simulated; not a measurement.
{"formula": "Na3LiFeH6", "space_group": "R-3m", "property": "orbital make-up of the electronic states", "method": {"name": "r²SCAN, with Löwdin's projections of the states", "program": "our DFT code", "known_error": "In our tests on 61 crystals, our DFT code and VASP agreed within 0.05 eV on a centre and 1 point on a share nine times in ten, but another choice of orbitals often changes a share by 10 to 60% of itself, and typically moves a centre by 0.1 eV, or by 0.3 for an early metal's d and 0.7 for a metal's p."}, "notes": ["Our DFT code projects the states on free atoms' orbitals, made orthogonal by Löwdin's method, and our own script averages over energy, so counts and shares are approximate.", "A shell's centre is the mean energy of the middle 80% of its filled states, over all its element's atoms, and its marks are the means around their 10% and 90% points. Its count includes its share of the bonds, so a formally empty shell has one too.", "Energies are from the valence-band top, and states are counted down to −12 eV. A shell may have gaps between its marks, so its centre is a mean and needn't be a level. Weight in a distant band can pull a mark far out, and the centre too.", "The shares of the highest filled and the lowest empty state are means over any states that are degenerate with them. Those within 0.3 eV can differ, since a flatter band nearby can outweigh that state.", "The rest of the states lies in shells that aren't named, such as most elements' outer s, or in no orbital, as between the atoms. Most metals' empty p shells aren't projected on, so their neighbours' counts and shares take in part of that weight.", "The remaining notes are on the crystal's structure and ground state.", "The gap in r²SCAN is typically 20 to 30% too narrow, by our tests.", "r²SCAN puts the magnetic metals Cr, Fe and Co too low in energy beside many of their compounds, so this crystal's energy above the hull may be too high."], "structure": {"cell": {"a": 9.465, "c": 4.912}, "sites": [["Na", "9d", 0.5, 0, 0.5], ["Li", "3b", 0, 0, 0.5], ["Fe", "3a", 0, 0, 0], ["H", "18h", 0.0799, 0.9201, 0.1978]], "relaxed_in": "r²SCAN", "starting_structure": "a calculated one, made by putting other elements into a structure from the Materials Project or the Crystallography Open Database and relaxing it with the learned potential PET-OMat"}, "values": {"filled_shells": {"Fe 3d": {"electrons_per_atom": 7.2, "centre_eV": -0.63, "lower_mark_eV": -3.3, "upper_mark_eV": -0.1}, "H 1s": {"electrons_per_atom": 1.4, "centre_eV": -3.54, "lower_mark_eV": -5.8, "upper_mark_eV": -2.9}}, "shares_within_0.3_eV_of_the_valence_band_top_percent": {"Fe 3d": 94, "the rest": 6}, "shares_within_0.3_eV_of_the_conduction_band_bottom_percent": {"Fe 3d": 50, "H 1s": 19, "the rest": 31}, "shares_of_the_highest_filled_state_percent": {"Fe 3d": 97, "the rest": 3}, "shares_of_the_lowest_empty_state_percent": {"Fe 3d": 54, "H 1s": 19, "the rest": 26}}, "ground_state": {"method": "r²SCAN", "program": "our DFT code", "energy_above_hull_meV_per_atom": 19, "magnetic_order": "none"}, "run_times": {"this_property": ["Our DFT code, r²SCAN single point with density of states (11 atoms, 6×6×6 k-mesh, 13×13×13 k-mesh for the density of states): 11 s on 16 vCPUs (Intel Xeon)."]}}